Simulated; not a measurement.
{"formula": "PbZrO3", "space_group": "I4/mcm", "property": "band gap under pressure", "method": {"name": "r²SCAN, from cells of slightly less and more volume with the shape and atoms relaxed, at 0 K", "program": "dft", "known_error": "In our tests of r²SCAN on nine mostly stiff crystals without moments, the gap's dE/d ln V was on average 1.0 eV from the measured one and its dE/dP 7 meV per GPa, though a soft crystal's error per GPa can be many times that."}, "notes": ["The slopes leave out spin–orbit coupling, which can change them.", "The remaining notes are on the crystal's structure and ground state.", "The gap in r²SCAN is typically 20 to 30% too narrow, by our tests.", "With spin–orbit coupling a gap in r²SCAN is usually too narrow, so it needn't be nearer the real one than the gap without."], "caution": "Some of these results are doubtful; see the notes after them.", "values": {"gap_slope_with_pressure_meV_per_GPa": -7.7, "gap_slope_with_log_volume_eV": 1.26, "least_direct_gap_slope_with_log_volume_eV": 0.59, "hydrostatic_bulk_modulus_GPa": 163}, "measured": ["Measured on PbZrO3 (Pbam): bulk modulus 102 GPa.", "Measured on PbZrO3 (orthorhombic (I), Pbam): bulk modulus 154 GPa (Birch-Murnaghan fit with K' fixed at 4, high-pressure X-ray diffraction)."], "structure": {"cell": {"a": 5.807, "c": 8.388}, "sites": [["Pb", "4b", 0, 0.5, 0.25], ["Zr", "4c", 0, 0, 0], ["O", "4a", 0, 0, 0.25], ["O", "8h", 0.1956, 0.6956, 0]], "relaxed_in": "r²SCAN", "starting_structure": "a calculated one from the Open Quantum Materials Database"}, "ground_state": {"method": "r²SCAN", "program": "dft", "energy_above_hull_meV_per_atom": 56, "band_gap_eV": 2.56, "band_gap_with_spin_orbit_eV": 2.22, "magnetic_order": "none"}, "notes_on_the_results": {"notes": ["With 2% less and more volume (steps of 0.02 in ln V), and the shape and atoms relaxed, the pressure changes by +3.39 and −3.13 GPa, which is a bulk modulus of 163 GPa. Each 1% of volume changes a by 0.39% and c by 0.23%.", "The r²SCAN gap changes by −27 meV when squeezed and by +23 meV when stretched, so dE/d ln V is 1.26 eV and dE/dP is −7.7 meV per GPa.", "The least direct gap changes by −13 meV when squeezed and by +10 meV when stretched, so its dE/d ln V is 0.59 eV and its dE/dP is −3.6 meV per GPa.", "A small strain leads to a lower energy, so the structure may be unstable, and these results are for it with its symmetry kept.", "A slope of under 1 eV in the volume is within the method's error, so even its sign is unsure.", "The remaining notes are on the crystal's structure and ground state.", "Another structure of this formula, a measured one (COD 2003071) in space group Pbam, lies 22 meV per atom below the crystal."]}, "run_times": {"this_property": ["r²SCAN relaxation in a fixed cell, 5 runs (10 atoms, 7×7×7 k-mesh): from 6 s (1 step) to 9 s (3 steps) on 16 vCPUs (AMD EPYC), summing to 34 s.", "r²SCAN single point with band energies, 3 runs (10 atoms, 75 k-points, bands at 39 k-points): 9 to 10 s each on 4 vCPUs (AMD EPYC), summing to 29 s.", "Together these used 11 vCPU-minutes."]}}